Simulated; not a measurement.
{"formula": "Rh6In2N", "space_group": "Fm-3m", "property": "plasma frequency and Fermi velocity", "method": {"name": "r²SCAN", "program": "The DFT code and BoltzTraP2 26.3.1", "known_error": "In our tests on 28 metals, its plasma frequencies missed the measured ones by 13% in the median and were mostly too high, most of all in the magnets Fe and FeSn, at 1.7 and 2.6 times the measured."}, "notes": ["BoltzTraP2 interpolated the bands from 145 irreducible k-points. The sums over the Fermi surface are at 300 K, without spin–orbit coupling. The plasma frequency is Drude's, unscreened. All electrons are taken to have one mean free path λ, which isn't calculated. Correlations that make electrons heavier are left out."], "structure": {"cell": {"a": 7.99}, "sites": [["Rh", "24e", 0.2543, 0, 0], ["In", "8c", 0.25, 0.25, 0.25], ["N", "4a", 0, 0, 0]], "relaxed_in": "r²SCAN", "starting_structure": "a calculated one from the Alexandria database"}, "values": {"plasma_frequency_eV": 3.95, "rms_fermi_velocity_1e5_m_per_s": 3.46, "resistivity_times_mean_free_path_1e-16_ohm_m2": 11.4}, "ground_state": {"method": "r²SCAN", "program": "dft", "energy_above_hull_meV_per_atom": 10, "magnetic_order": "none"}, "notes_on_the_results": {"notes": ["On their own k-mesh, these sums have 0.71 states per eV and atom at the Fermi level."]}, "run_times": {"this_property": ["r²SCAN single point with band energies, 3 runs (9 atoms, 7×7×7 k-mesh): from 9 s (bands at 29 k-points) to 16 s (bands at 145 k-points) on 4 vCPUs (AMD EPYC), summing to 36 s.", "r²SCAN single point with band energies, 2 runs (9 atoms, 7×7×7 k-mesh, bands at 320 k-points): 11 to 13 s each on 16 vCPUs (AMD EPYC).", "BoltzTraP2, band interpolation and Boltzmann transport, 3 runs (9 atoms, 7 bands): from 3 s (72 irreducible k-points) to 4 s (145 irreducible k-points) on 4 vCPUs (AMD EPYC), summing to 11 s.", "Together these used 9.5 vCPU-minutes."]}}